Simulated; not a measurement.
{"formula": "Zr2Cr4Ga3N3", "space_group": "C2/c", "property": "Bader charges", "method": {"name": "r²SCAN, with Bader's analysis of the density", "program": "our DFT code", "known_error": "In our tests on over 100 crystals, our DFT code's and VASP's mean charges of an element differed by 0.01 e in the median, and by about 0.3 e at most, in perchlorates, where our DFT code's match a calculation with all the electrons."}, "notes": ["A Bader charge is not an oxidation state: in a salt it's usually smaller, and in an alloy it also counts how the atoms share the space.", "Our own script averages the atoms' charges, and gives any maximum of the density on a bond between two like atoms of a non-metal or metalloid to those atoms.", "Electrons between the atoms, as in an electride, count as an atom's unless the density has a maximum there.", "The remaining notes are on the crystal's structure and ground state.", "r²SCAN can give a metal moments that are too large, or that the real one lacks, and can choose the wrong order."], "caution": "The crystal's structure or ground state is in some doubt; see the notes after the results.", "structure": {"cell": {"a": 8.956, "b": 5.182, "c": 13.219, "beta": 103.14}, "sites": [["Zr", "8f", 0.0445, 0.0835, 0.8832], ["Cr", "8f", 0.1086, 0.4168, 0.0777], ["Cr", "8f", 0.2247, 0.4155, 0.4223], ["Ga", "4e", 0, 0.4393, 0.25], ["Ga", "8f", 0.2386, 0.1554, 0.2493], ["N", "4c", 0.25, 0.25, 0], ["N", "8f", 0.0826, 0.2483, 0.5]], "relaxed_in": "r²SCAN", "starting_structure": "a calculated one from the Open Quantum Materials Database"}, "values": {"mean_charges_e": {"Zr": 1.64, "Cr": 0.95, "Ga": -0.69, "N": -1.67}, "mean_basin_volumes_Å3": {"Zr": 13.6, "Cr": 10.1, "Ga": 17.1, "N": 10.2}}, "ground_state": {"method": "r²SCAN", "program": "our DFT code", "energy_above_hull_meV_per_atom": 90, "magnetic_order": "antiferromagnetic"}, "notes_on_the_results": {"notes": ["The remaining notes are on the crystal's structure and ground state.", "Against the structure on which the magnetic orders were first compared, the lowest one's relaxation strains the crystal by up to 2.3% and shifts atoms by up to 0.08 Å."]}, "run_times": {"this_property": ["Our DFT code, r²SCAN single point with Bader charges (24 atoms, 297 k-points, spin-polarised): 7.1 min on 16 vCPUs (Intel Xeon)."]}}